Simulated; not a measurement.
{"formula": "BaV4O9", "space_group": "P2/c", "property": "band gap", "method": {"name": "HSE06, without phonons or spin–orbit coupling", "program": "dft", "known_error": "In our tests on seven magnetic oxides of Ti or V, HSE06's gap was 0.9 to 2.2 eV wider than the measured one."}, "notes": ["Whether the gap is direct is judged in the zone of the magnetic cell, which is twice as large as the crystal's primitive cell and folds its bands.", "Excitations within a partly filled d shell can absorb light far below this gap.", "The remaining notes are on the crystal's structure and ground state.", "r²SCAN+U can choose the wrong magnetic order, or give one to a crystal that really has none.", "A U can give moments to a compound with one d electron that really has none, as it does the metal SrVO₃, and VO₂, whose ions really pair."], "caution": "The crystal's structure or ground state is in some doubt; see the notes after the results.", "structure": {"cell": {"a": 7.769, "b": 4.975, "c": 9.345, "beta": 111.34}, "sites": [["Ba", "2e", 0, 0.172, 0.25], ["V", "4g", 0.3082, 0.262, 0.6537], ["V", "4g", 0.4315, 0.2489, 0.0495], ["O", "2f", 0.5, 0.4522, 0.25], ["O", "4g", 0.1092, 0.3613, 0.6532], ["O", "4g", 0.2375, 0.0855, 0.057], ["O", "4g", 0.3321, 0.4069, 0.4664], ["O", "4g", 0.418, 0.0804, 0.8545]], "relaxed_in": "r²SCAN+U (U = 1 eV on V)", "starting_structure": "a measured one from the Crystallography Open Database"}, "values": {"band_gap_eV": 2.55, "gap_type": "direct", "least_direct_gap_eV": 2.55, "sizes_of_the_largest_moments_within_atomic_spheres_μB": {"V": 0.76}}, "ground_state": {"method": "r²SCAN+U", "program": "dft", "energy_above_hull_meV_per_atom": 7, "band_gap_eV": 1.13, "magnetic_order": "antiferromagnetic"}, "notes_on_the_results": {"notes": ["The remaining notes are on the crystal's structure and ground state.", "Learned potentials relaxed some other structures of this formula and put them higher, and DFT didn't calculate them, so one may still be lower."]}, "run_times": {"this_property": ["HSE06 single point with band energies (56 atoms, 12 k-points, bands at 2 k-points, spin-polarised): 12 min on 32 vCPUs (AMD EPYC)."]}}